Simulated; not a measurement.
{"material": "amorphous SiO₂/largely crystalline HfO₂ with an oxide layer of 75% Ti and 25% Eu", "family": "dipole layers between amorphous silica and largely crystalline hafnia", "design": {"dopant": "Eu", "codopant": "Ti", "share": 75}, "added_cations_1e14_per_cm2": {"Eu": 1.81, "Ti": 5.44}, "method": "Learned potentials made this structure. NEP89 quenched the two films, and PET-MAD relaxed them, and then, with every mass set to 25 u, melted the middle of the stack at 5000 K, held it at 3200 K for 4.5 ps, cooled it to 1400 K in 9 ps and then to 100 K, and relaxed it. r²SCAN in VASP at 420 eV (PAW, Γ point, dipole correction) then relaxed it for up to 12 steps, towards 0.12 eV/Å. Atoms tagged 0 stayed where the potentials put them, and those tagged 2 moved as one body. A threshold shift is the vacuum step of a blank, which is the same stack with a layer of HfO₂, less this stack's. The learned potential is poor for open 4f shells, so it melted Y in place of Eu, and only the DFT relaxation tells the two apart. There Eu is trivalent, with its 4f electrons held in the core, so their levels are left out of the gap. Our DFT code has no PAW file of Eu, Gd or Yb with 4f in the core, so VASP calculated these cells. The undoped ones are our DFT code's.", "check_against_measurements": "This method missed its check: for six elements, differences between mean shifts were 0.32 V off, where 0.25 was allowed and predicting no change gives 0.44. That supports a large change's direction, and not its size. The other quantities are unchecked. No measured shift was compared for Eu. Measured with Ti alone, in other stacks: about +0.25 V for 1 nm of its oxide (Maeng et al., Applied Physics Letters 96, 082905, 2010).", "limits": "There is no silicon channel, gate metal or fixed charge, and the layer was put at the interface by hand. The potentials have no explicit long-range electrostatics. PET-MAD's energies favour large dipoles more than r²SCAN's do, so it probably exaggerates differences between layers. The slab's free faces can set its gap. The melt's height is fixed by an assumed volume for each oxide, which the added thickness mostly repeats.", "note": "This is one small glass. Its step scatters from glass to glass by 0.6 to 1.2 V, depending on the layer, so only the mean of many is a prediction. A state's shares are of its weight inside VASP's PAW spheres, and another division would give other shares.", "zero_of_the_shifts": "The blank only adds HfO₂ to HfO₂, which should shift nothing, yet its vacuum step lies 0.26 ± 0.05 V from that of the stack with no layer, for an unknown cause. So the zero of these shifts is unsure by about that much, and those from the blank were mostly more negative than the measured ones. This layer's mean shift is negative from the blank and positive from the stack with no layer, so the calculation doesn't show which way it moves a threshold.", "threshold_shift_of_all_cells_V": {"mean": -0.197, "standard_error": 0.057, "cells": 125, "mean_from_the_stack_with_no_layer": 0.061}, "r2SCAN": {"vacuum_step_hafnia_less_silica_eV": -0.766, "slab_gap_eV": 2.915, "highest_filled_state_shares": {"O": 0.94, "Si": 0.0, "Hf": 0.06, "Ti": 0.0, "Eu": 0.0}, "lowest_empty_state_shares": {"O": 0.08, "Si": 0.0, "Hf": 0.05, "Ti": 0.86, "Eu": 0.01}, "threshold_shift_V": -0.001, "largest_force_left_eV_per_angstrom": 0.179, "dopants": {"Eu": {"effective_coordination_number": 5.08, "oxygen_bond_angstrom": 2.304, "share_of_its_oxygens_on_Si": 0.64, "share_of_its_oxygens_on_Hf": 0.55}, "Ti": {"effective_coordination_number": 4.74, "oxygen_bond_angstrom": 1.902, "share_of_its_oxygens_on_Si": 0.16, "share_of_its_oxygens_on_Hf": 0.84}}, "Si_O_Si_bridges": 42, "oxygens_on_one_Si": 11, "O_O_bonds": 0}, "structure_from_the_learned_potentials": {"cell_angstrom": [10.5, 10.5, 29.0], "elements": "O Si Si O O Si Si O O Si O O O O O O Si Si O O O O O Si O O O O O Si O O Si Si Si O O O O O Si O Si O O Si O Si O O O O O O Si Si Si O Si O Si O O O O O Si Si Si O O O O O Hf O O O O O Hf O Hf O Hf O O O O Hf O O O O O Hf O Hf Hf O Hf O O Hf Hf O O O O Hf O O Hf O O Hf Hf O Hf Hf O Hf Hf O O O Hf O O O O Hf O Hf O O Hf Hf O O O O O O Ti O Ti O Eu O O Ti O Eu Ti O O O Ti O O O O O O Ti O", "tags": "10001001011011011111001100001111101001110010110010011001110010110010011122221221212122121122222112222121121211221221121211111121211221122211111111111111111111111111111", "positions_angstrom": [[1.873, 1.215, 10.22], [0.858, 0.258, 6.496], [0.683, 7.931, 6.148], [0.767, 7.976, 7.778], [6.793, 4.928, 11.445], [5.648, 7.048, 6.402], [1.409, 3.101, 6.561], [3.138, 6.255, 14.2], [6.904, 7.275, 5.35], [2.654, 0.328, 11.305], [9.556, 9.851, 12.391], [8.52, 2.298, 8.023], [3.118, 1.207, 12.573], [5.812, 2.675, 12.756], [2.857, 6.079, 7.868], [1.608, 9.742, 11.909], [6.696, 7.867, 12.697], [2.291, 4.955, 13.641], [7.918, 7.168, 11.907], [0.058, 7.616, 11.754], [10.346, 3.455, 6.303], [1.143, 9.414, 5.614], [1.178, 5.54, 12.644], [8.459, 10.439, 13.355], [4.306, 6.373, 5.747], [8.108, 4.556, 6.802], [7.948, 8.412, 7.435], [8.141, 2.042, 5.55], [5.791, 0.14, 11.904], [7.755, 2.678, 9.415], [9.564, 5.221, 11.314], [3.774, 6.295, 10.327], [5.339, 9.583, 10.761], [8.178, 8.204, 5.814], [6.552, 1.546, 11.869], [1.36, 10.481, 8.019], [1.685, 6.778, 5.62], [3.843, 10.06, 10.501], [6.257, 9.502, 9.42], [5.842, 6.522, 18.165], [8.206, 0.493, 6.104], [6.148, 6.028, 7.551], [10.054, 3.51, 11.424], [6.993, 0.261, 7.199], [1.177, 6.044, 9.926], [0.166, 9.182, 11.508], [1.627, 2.932, 8.148], [8.802, 3.104, 6.627], [10.271, 9.481, 9.95], [5.395, 8.51, 7.132], [6.852, 3.969, 9.053], [8.935, 2.898, 10.472], [2.191, 8.355, 9.554], [9.749, 0.4, 6.618], [2.838, 5.842, 6.274], [2.067, 2.756, 9.706], [7.962, 5.836, 10.946], [10.042, 3.086, 12.932], [6.639, 9.308, 7.867], [1.596, 1.596, 5.928], [0.504, 6.153, 11.358], [2.412, 4.269, 5.988], [5.578, 8.204, 11.576], [6.711, 1.778, 10.26], [9.667, 7.594, 5.625], [8.064, 9.692, 5.109], [2.582, 6.737, 9.372], [0.899, 9.18, 8.869], [7.376, 5.182, 8.119], [8.133, 6.065, 9.316], [0.952, 3.512, 10.661], [3.557, 3.232, 9.921], [4.691, 6.603, 22.08], [4.361, 8.353, 23.891], [3.212, 10.103, 23.465], [7.17, 4.853, 23.844], [3.703, 3.044, 18.239], [9.614, 8.356, 23.888], [7.213, 10.106, 21.885], [4.329, 7.837, 16.14], [0.549, 1.353, 22.358], [0.165, 6.857, 18.459], [5.806, 4.852, 22.366], [1.307, 2.394, 17.919], [3.216, 3.103, 23.462], [1.918, 4.858, 23.841], [9.765, 4.254, 16.662], [7.218, 6.597, 21.883], [3.734, 10.196, 14.811], [7.389, 10.072, 19.843], [4.689, 3.103, 22.072], [4.687, 10.106, 22.08], [9.94, 6.607, 22.075], [1.916, 1.353, 23.831], [9.613, 4.858, 23.891], [4.913, 8.357, 18.021], [4.074, 10.212, 18.24], [8.469, 6.604, 23.468], [5.804, 1.355, 22.369], [9.611, 1.349, 23.886], [8.467, 3.104, 23.473], [8.523, 8.208, 19.679], [1.963, 3.107, 21.878], [2.185, 3.106, 19.744], [4.856, 4.78, 18.604], [7.219, 3.104, 21.886], [6.01, 8.467, 19.938], [9.939, 3.107, 22.082], [3.322, 1.356, 19.996], [7.931, 0.01, 16.456], [9.933, 10.103, 22.07], [7.172, 8.353, 23.836], [4.993, 1.465, 18.703], [1.963, 10.1, 21.877], [1.968, 6.603, 21.878], [8.075, 3.374, 17.526], [7.252, 6.562, 19.7], [4.358, 1.358, 23.89], [5.475, 9.284, 14.983], [3.215, 6.602, 23.466], [9.444, 3.07, 19.024], [2.474, 3.498, 16.536], [1.85, 6.541, 19.721], [8.347, 5.326, 18.563], [0.68, 4.785, 20.185], [6.807, 0.536, 18.102], [0.554, 4.857, 22.363], [9.224, 0.072, 19.338], [1.92, 8.355, 23.835], [0.822, 1.474, 20.262], [0.94, 8.41, 20.272], [8.467, 10.103, 23.467], [7.169, 1.358, 23.845], [2.367, 9.995, 19.679], [3.204, 7.967, 19.128], [4.36, 4.849, 23.885], [0.553, 8.357, 22.36], [5.801, 8.354, 22.366], [4.203, 2.539, 15.388], [9.134, 1.596, 17.034], [6.014, 5.037, 20.253], [6.029, 1.125, 20.321], [6.147, 3.241, 18.12], [0.964, 10.104, 18.315], [10.323, 1.471, 18.67], [7.327, 9.202, 13.503], [10.31, 4.966, 18.303], [1.645, 4.885, 17.87], [10.037, 2.624, 14.994], [6.464, 8.966, 16.699], [5.674, 4.772, 14.628], [3.136, 1.312, 14.388], [9.114, 0.377, 14.747], [4.61, 4.507, 11.222], [5.941, 3.043, 14.631], [3.299, 4.993, 19.879], [1.651, 1.801, 15.31], [5.832, 7.389, 14.0], [10.04, 8.745, 18.623], [7.559, 3.055, 15.515], [9.191, 9.038, 17.092], [7.934, 1.269, 12.632], [6.41, 0.553, 15.156], [3.31, 4.017, 12.889], [1.537, 4.323, 14.939], [4.553, 6.183, 15.236], [3.99, 5.099, 16.651]]}, "structure_after_r2SCAN": {"cell_angstrom": [10.5, 10.5, 29.0], "elements": "O Si Si O O Si Si O O Si O O O O O O Si Si O O O O O Si O O O O O Si O O Si Si Si O O O O O Si O Si O O Si O Si O O O O O O Si Si Si O Si O Si O O O O O Si Si Si O O O O O Hf O O O O O Hf O Hf O Hf O O O O Hf O O O O O Hf O Hf Hf O Hf O O Hf Hf O O O O Hf O O Hf O O Hf Hf O Hf Hf O Hf Hf O O O Hf O O O O Hf O Hf O O Hf Hf O O O O O O Ti O Ti O Eu O O Ti O Eu Ti O O O Ti O O O O O O Ti O", "tags": "10001001011011011111001100001111101001110010110010011001110010110010011122221221212122121122222112222121121211221221121211111121211221122211111111111111111111111111111", "positions_angstrom": [[2.131, 1.186, 10.08], [0.858, 0.258, 6.496], [0.683, 7.931, 6.148], [0.767, 7.976, 7.778], [7.023, 4.931, 11.504], [5.648, 7.048, 6.402], [1.409, 3.101, 6.561], [3.621, 6.293, 14.121], [6.904, 7.275, 5.35], [2.894, 0.32, 11.191], [9.867, 9.93, 12.465], [8.52, 2.298, 8.023], [3.421, 1.295, 12.338], [5.965, 2.56, 12.93], [2.857, 6.079, 7.868], [1.86, 9.776, 11.856], [7.039, 7.933, 12.719], [2.663, 5.005, 13.747], [8.199, 7.199, 11.871], [0.366, 7.626, 11.922], [10.346, 3.455, 6.303], [1.143, 9.414, 5.614], [1.539, 5.492, 12.688], [8.78, 10.57, 13.41], [4.306, 6.373, 5.747], [8.108, 4.556, 6.802], [7.948, 8.412, 7.435], [8.141, 2.042, 5.55], [6.013, 0.094, 11.932], [7.82, 2.722, 9.441], [9.795, 5.256, 11.364], [3.946, 6.386, 10.274], [5.549, 9.526, 10.803], [8.178, 8.204, 5.814], [6.727, 1.522, 11.941], [1.36, 10.481, 8.019], [1.685, 6.778, 5.62], [4.067, 9.968, 10.464], [6.425, 9.455, 9.444], [6.418, 6.692, 18.168], [8.206, 0.493, 6.104], [6.148, 6.028, 7.551], [10.194, 3.526, 11.421], [6.993, 0.261, 7.199], [1.351, 6.048, 10.013], [0.406, 9.184, 11.573], [1.627, 2.932, 8.148], [8.802, 3.104, 6.627], [10.355, 9.426, 10.039], [5.395, 8.51, 7.132], [6.852, 3.969, 9.053], [9.045, 3.021, 10.432], [2.246, 8.38, 9.505], [9.749, 0.4, 6.618], [2.838, 5.842, 6.274], [2.19, 2.758, 9.66], [8.181, 5.836, 10.952], [10.201, 3.137, 12.94], [6.639, 9.308, 7.867], [1.596, 1.596, 5.928], [0.756, 6.158, 11.482], [2.412, 4.269, 5.988], [5.85, 8.173, 11.639], [6.812, 1.843, 10.343], [9.667, 7.594, 5.625], [8.064, 9.692, 5.109], [2.689, 6.776, 9.365], [0.899, 9.18, 8.869], [7.376, 5.182, 8.119], [8.235, 6.008, 9.305], [1.094, 3.439, 10.677], [3.645, 3.348, 9.863], [5.322, 6.795, 22.068], [4.992, 8.544, 23.879], [3.844, 10.295, 23.453], [7.801, 5.045, 23.833], [4.295, 3.225, 18.274], [10.245, 8.548, 23.876], [7.844, 10.298, 21.873], [4.821, 8.015, 16.158], [1.18, 1.545, 22.347], [0.849, 7.006, 18.419], [6.437, 5.044, 22.354], [2.033, 2.272, 17.776], [3.847, 3.294, 23.451], [2.549, 5.05, 23.829], [10.176, 4.449, 16.669], [7.85, 6.789, 21.871], [4.384, 10.537, 14.567], [7.992, 10.235, 19.844], [5.32, 3.295, 22.06], [5.318, 10.298, 22.068], [10.571, 6.798, 22.063], [2.547, 1.545, 23.819], [10.244, 5.05, 23.88], [5.463, 8.506, 18.04], [4.695, 10.384, 18.286], [9.1, 6.795, 23.456], [6.435, 1.547, 22.358], [10.242, 1.541, 23.875], [9.098, 3.296, 23.461], [9.109, 8.341, 19.632], [2.594, 3.299, 21.867], [2.711, 3.306, 19.692], [5.433, 4.956, 18.612], [7.85, 3.295, 21.875], [6.617, 8.651, 19.932], [10.57, 3.299, 22.071], [3.922, 1.552, 19.995], [8.474, 0.115, 16.48], [10.564, 10.295, 22.058], [7.803, 8.545, 23.825], [5.586, 1.648, 18.746], [2.594, 10.292, 21.866], [2.599, 6.794, 21.866], [8.675, 3.447, 17.636], [7.823, 6.724, 19.71], [4.989, 1.549, 23.879], [5.951, 9.436, 14.993], [3.846, 6.794, 23.454], [10.261, 3.225, 18.947], [3.108, 3.495, 16.526], [2.438, 6.757, 19.789], [8.921, 5.404, 18.702], [1.293, 5.029, 20.224], [7.438, 0.762, 18.116], [1.185, 5.049, 22.352], [9.832, 0.192, 19.326], [2.551, 8.547, 23.823], [1.45, 1.604, 20.225], [1.519, 8.608, 20.279], [9.098, 10.294, 23.455], [7.8, 1.549, 23.834], [2.969, 10.21, 19.689], [3.792, 8.166, 19.178], [4.991, 5.041, 23.874], [1.184, 8.548, 22.348], [6.432, 8.546, 22.355], [4.842, 2.698, 15.51], [9.732, 1.694, 17.051], [6.565, 5.235, 20.26], [6.657, 1.29, 20.326], [6.732, 3.425, 18.191], [1.577, 10.205, 18.287], [11.007, 1.495, 18.575], [7.679, 9.281, 13.502], [10.862, 5.121, 18.297], [2.127, 4.684, 17.93], [10.604, 2.758, 15.038], [6.969, 9.161, 16.74], [6.181, 4.916, 14.66], [3.814, 1.682, 14.079], [9.563, 0.53, 14.735], [4.783, 4.567, 11.201], [6.487, 3.173, 14.732], [3.849, 5.207, 19.814], [2.348, 2.008, 15.096], [6.253, 7.483, 14.07], [10.635, 8.859, 18.59], [8.065, 3.157, 15.657], [9.771, 9.165, 17.052], [8.178, 1.31, 12.585], [7.01, 0.628, 15.129], [3.61, 3.895, 13.077], [1.962, 4.489, 15.111], [5.017, 6.313, 15.252], [4.468, 5.263, 16.679]]}, "run_times": ["melt and quench of 2 cells with the learned potential PET-MAD, 64 runs (167 atoms): 2,162 to 5,588 s each on 4 vCPUs (AMD EPYC, Intel Xeon).", "r²SCAN relaxation in VASP, 128 runs (167 atoms): 905 to 18,581 s each on 16 vCPUs (AMD EPYC, Intel Xeon).", "HSE06 single point in VASP, 4 runs (167 atoms): 1,545 to 2,309 s each on 16 vCPUs (AMD EPYC)."]}